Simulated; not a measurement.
{"formula": "NaInO2", "space_group": "R-3m", "property": "relaxed structure and ground state", "method": {"name": "optB86b-vdW", "program": "VASP 6.6.1", "in_general": "The crystal is relaxed with density functional theory in VASP, a plane-wave PAW code, using optB86b-vdW, a nonlocal van der Waals functional, with spin. DFT starts from a learned potential's guess (PET-MAD or PET-OMat) where that lies near the starting structure, and from the starting structure too where the guess goes far. A few collinear magnetic orders are tried wherever a moment survives, and the relaxation keeps the starting symmetry unless such an order lowers it. All this is at 0 K, for perfectly ordered crystals, without zero-point energy, spin–orbit coupling or a Hubbard U. VASP gives the energies, forces and stresses, and our own optimiser moves the atoms and the cell, with the stress corrected for the finite cutoff."}, "structure": {"cell": {"a": 3.257, "c": 16.383}, "sites": [["Na", "3a", 0, 0, 0], ["In", "3b", 0, 0, 0.5], ["O", "6c", 0, 0, 0.2387]], "relaxed_in": "optB86b-vdW", "starting_structure": "a calculated one from the Materials Project", "before_relaxation": {"space_group": "R-3m", "cell": {"a": 3.246, "c": 16.278}, "sites": [["Na", "3a", 0, 0, 0], ["In", "3b", 0, 0, 0.5], ["O", "6c", 0, 0, 0.2384]]}}, "values": {"volume_Å3_per_atom": 12.54, "density_g_per_cm3": 5.62, "formation_energy_eV_per_atom": -1.793, "band_gap_eV": 2.05, "least_direct_gap_eV": 2.13, "magnetic_order": "none"}, "notes_on_the_results": {"notes": ["Relaxed NaInO₂: space group R-3m, 4 atoms in the primitive cell, 12.54 Å³ per atom, 5.62 g/cm³", "Neighbours: Na has 6 O at 2.44 Å [NaO₆ octahedron, angles 84 to 96°]. In has 6 O at 2.22 Å [InO₆ octahedron, angles 86 to 94°]. O has 3 In at 2.22 Å and 3 Na at 2.44 Å. The shortest Na–Na distance is 3.26 Å, In–In 3.26 Å and Na–In 3.32 Å.", "Formation energy: −1.793 eV per atom, from bcc Na (space group Im-3m), tetragonal In (space group I4/mmm) and O₂ molecules.", "Magnetism: no moments survive from a start with parallel spins.", "Band gap (optB86b-vdW): 2.05 eV, indirect, from the zone-boundary point k = (0, 0, 1.5) to Γ. The least direct gap is 2.13 eV, at Γ. Here k is in the reciprocal axes of the conventional cell."]}, "run_times": {"this_calculation": ["VASP, optB86b-vdW single point, 2 runs (4 atoms): 25 s (400 k-points) and 40 s (108 k-points, spin-polarised, light settings) on 16 vCPUs (AMD EPYC).", "The learned potential PET-OMat, finite-difference Hessian to precondition DFT's relaxation (4 atoms): 11 s on 4 vCPUs (Intel Xeon).", "VASP, optB86b-vdW relaxation (4 atoms, 108 k-points, 3 steps): 35 s on 16 vCPUs (AMD EPYC).", "VASP, optB86b-vdW single point with band energies (4 atoms, 196 k-points, bands at 168 k-points): 37 s on 16 vCPUs (AMD EPYC).", "Together these used 37 vCPU-minutes."]}}